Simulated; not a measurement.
{"formula": "SrTiO3", "space_group": "P4mm", "property": "point defect", "of": {"defect": "Cl on O's site", "site": ["O", "1b", 0.5, 0.5, 0.0161]}, "method": {"name": "HSE06 supercell at one k-point, with the atoms held where r²SCAN left them after a search in PBEsol, and corrected for its size", "program": "VASP 6.6.1, with our DFT code for the band gap and the permittivities, and pydefect 0.10.1 for the correction", "known_error": "Twenty donors' levels were 0.13 eV from measured ones on average, but the eight deeper than 0.1 eV were 0.3 off and the worst 1.2."}, "notes": ["Only the nearest neighbours are listed, so longer bonds may be left out.", "A shallow level's depth isn't the hybrid's own, since the model takes its mass and permittivity from the study in r²SCAN. In such a compound of Ti, HSE06's gap may be too wide as well as too narrow, and the levels' depths err with it.", "The remaining notes are on the crystal's structure and ground state.", "The gap in r²SCAN is typically 20 to 30% too narrow, by our tests."], "caution": "Some of these results are doubtful; see the notes after them.", "structure": {"cell": {"a": 3.904, "c": 3.922}, "sites": [["Sr", "1a", 0, 0, 0], ["Ti", "1b", 0.5, 0.5, 0.4965], ["O", "1b", 0.5, 0.5, 0.0161], ["O", "2c", 0.5, 0, 0.516]], "relaxed_in": "r²SCAN", "starting_structure": "a calculated one from the Open Quantum Materials Database"}, "values": {"host_band_gap_eV": 3.36, "stable_charges": [1, 0], "transition_levels": [{"charges": "+1/0", "above_valence_band_eV": 3.36, "below_conduction_band_eV": 0.0, "kind": "shallow donor"}]}, "ground_state": {"method": "r²SCAN", "program": "our DFT code", "energy_above_hull_meV_per_atom": 0, "magnetic_order": "none"}, "notes_on_the_results": {"notes": ["By its imaginary polar vibration the perfect crystal would distort at 0 K, and these numbers are for the undistorted form.", "Charges from +1 to −1 were calculated, in a supercell of 60 atoms whose images lie 9.6 Å apart. There, at one mean-value k-point, away from Γ, VASP relaxed twelve defect structures with PBEsol, and then, with r²SCAN, the best at each charge that the defect held. A relaxation stops, often at its first step in the second functional, once it is predicted to gain under 4 meV more in the first or 8 meV in the second, and that gain is counted. One that runs out of steps may have up to 50 meV left. The size correction (after Kumagai and Oba) uses a static permittivity taken as 109 to over 200 by axis. In our DFT code's perturbation theory with r²SCAN a polar vibration is imaginary, at 51i cm⁻¹, so the crystal has no static permittivity of its own, and that vibration is taken as real and very soft. Of two sites it is on the one that is lowest at a charge of +1, by 0.23 eV in PBEsol. Its other charges were started only there, and on another site its levels may differ.", "VASP then ran HSE06 on two of the defect's structures and on the perfect cell, with the atoms held. Those are the states that were stable in r²SCAN or might become so, and the hybrid hasn't tested any other charge. The valence-band top is the perfect cell's highest level, moved by r²SCAN's step from its k-point to the true top, and the gap of 3.4 eV is HSE06's by our DFT code.", "As the Fermi level rises through the gap, the defect's charge goes from +1 to 0. (+1/0) is shallow: no deeper state of its electron was found, and a hydrogen-like model with a calculated band mass of 0.63 free-electron masses binds it by under 0.01 eV. No negative state was found to be stable in the gap.", "Counting from the valence-band top, the study from r²SCAN's energies, in the same gap, has (+1/0) shallow, under 0.01 eV from the conduction-band bottom by a hydrogen-like model.", "At a charge of +1, it has 2 Ti at 2.31 to 2.33 Å and 4 Sr at 2.78 to 3.04 Å, where O had 2 Ti at 1.88 to 2.04 Å and 4 Sr at 2.76 Å, and lies 0.3 Å off the site.", "In HSE06 some of the charge is in a band at a charge of 0, so that state is left out.", "At a charge of −1 the extra electrons spread widely from each of the search's usual starting structures that settled in PBEsol, whose conduction band lies too low. So four distorted starting structures were relaxed again at a k-point where that band lies 0.09 eV higher. None gave a settled structure with those electrons localised in the gap. A DX centre isn't ruled out.", "These further numbers aren't settled. A state at a charge of 0 isn't counted, since some of the charge is in a band. If it is counted, then by HSE06's own states, at +1 and 0, (+1/0) lies 0.07 eV inside the conduction band. The energy of so spread an electron depends on the cell. At its one k-point, the perfect crystal's lowest empty level lies 0.32 eV above the conduction-band bottom, and the electron gains up to 0.18 eV by exchange with itself."]}, "run_times": {"this_property": ["Our DFT code, r²SCAN single point, 2 runs (5 atoms): 5 s (128 k-points) and 13 s (588 k-points) on 4 vCPUs.", "Our DFT code, HSE06 single point with band energies (5 atoms, 128 k-points, bands at 2 k-points): 11 s on 16 vCPUs (AMD EPYC).", "Our DFT code, r²SCAN single point with band energies (5 atoms, 384 k-points, bands at 4 k-points): 6 s on 4 vCPUs (AMD EPYC).", "Our DFT code, r²SCAN DFPT Γ-point phonons, permittivity and Born charges with their ground state (5 atoms, 250 k-points, further k-points of its own for the field's response): 21 s on 4 vCPUs (AMD EPYC).", "pydefect, finite-size charge corrections, 14 runs: 2 to 3 s each on 4 vCPUs (AMD EPYC), summing to 35 s.", "Its runs, timed or not, include those on the perfect crystal, and the semilocal search for the defect's structures."]}}